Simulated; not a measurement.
{"formula": "CaFe3Ti4O12", "space_group": "Im-3", "property": "infrared spectrum", "method": {"name": "r²SCAN+U (U = 2.5 eV on Fe and 1.4 eV on Ti), from the harmonic vibrations at Γ and the Born charges, with those charges from Berry phases, and with the electronic permittivity in HSE06", "program": "dft", "known_error": "In our tests of r²SCAN on 200 measured infrared and Raman lines of 41 crystals, half of the frequencies were within 1.6% and nine in ten within 7%, soft ones worst, but no intensity was compared with a measurement; none of those tests was on a magnet."}, "notes": ["In our tests HSE06's electronic permittivity was 5% below the measured one in MnO, and 7 to 25% below PBEsol+U's in four oxides.", "By symmetry, the optical modes are 2Ag + 2Eg + 4Tg, seen in Raman spectra alone; 11Tu, seen in infrared spectra alone; and 2Au + 2Eu, seen in neither.", "Only a few kinds of bond are examined in naming a mode's motion, so it may also stretch others.", "The lines are at their harmonic, transverse frequencies, and a negative one is imaginary. Stability away from Γ wasn't calculated. Intensities are areas, averaged over directions and for a mole of the formula as it's written. A relative one has the largest as 100, and is null where symmetry forbids the line. Only the main shares of the kinetic energy are given.", "The remaining notes are on the crystal's structure and ground state.", "The measured crystal that matches it was made under high pressure, and may be only metastable at normal pressure.", "In our tests on oxides, the gap in r²SCAN with a U missed measured ones by 0.5 eV on average, and was about as often too wide as too narrow.", "r²SCAN+U can choose the wrong magnetic order, or give one to a crystal that really has none."], "caution": "The crystal's structure or ground state is in some doubt; see the notes after the results.", "structure": {"cell": {"a": 7.48}, "sites": [["Ca", "2a", 0, 0, 0], ["Fe", "6b", 0, 0.5, 0.5], ["Ti", "8c", 0.25, 0.25, 0.25], ["O", "24g", 0, 0.1882, 0.2986]], "relaxed_in": "r²SCAN+U (U = 2.5 eV on Fe and 1.4 eV on Ti)", "starting_structure": "a measured one from the Crystallography Open Database"}, "values": {"infrared_active_lines": 11, "strongest_line_cm-1": null, "as_calculated_for_the_unstable_structure": {"strongest_line_cm-1": 196, "its_intensity_km_per_mol": 12503, "total_intensity_km_per_mol": 36484, "highest_polar_longitudinal_frequency_cm-1": 774, "lines": [{"frequency_cm-1": -39, "symmetry": "Tu", "relative_intensity": 25, "raman_active": false, "kinetic_energy": "Fe 77%, O 18%"}, {"frequency_cm-1": 109, "symmetry": "Tu", "relative_intensity": 49, "raman_active": false, "kinetic_energy": "Ca 60%, Ti 16%"}, {"frequency_cm-1": 114, "symmetry": "Eu", "relative_intensity": null, "raman_active": false, "kinetic_energy": "Ti 100%"}, {"frequency_cm-1": 145, "symmetry": "Tu", "relative_intensity": 21, "raman_active": false, "kinetic_energy": "Fe 57%, Ti 30%"}, {"frequency_cm-1": 163, "symmetry": "Au", "relative_intensity": null, "raman_active": false, "kinetic_energy": "Ti 100%"}, {"frequency_cm-1": 182, "symmetry": "Tu", "relative_intensity": 11, "raman_active": false, "kinetic_energy": "Fe 32%, Ti 29%, Ca 23%"}, {"frequency_cm-1": 196, "symmetry": "Tu", "relative_intensity": 100, "raman_active": false, "kinetic_energy": "O 49%, Fe 31%, Ti 18%"}, {"frequency_cm-1": 229, "symmetry": "Eg", "relative_intensity": null, "raman_active": true, "kinetic_energy": "O 100%"}, {"frequency_cm-1": 249, "symmetry": "Tu", "relative_intensity": 0, "raman_active": false, "kinetic_energy": "O 77%"}, {"frequency_cm-1": 265, "symmetry": "Tg", "relative_intensity": null, "raman_active": true, "kinetic_energy": "O 100%"}, {"frequency_cm-1": 314, "symmetry": "Tg", "relative_intensity": null, "raman_active": true, "kinetic_energy": "O 100%", "motion": "stretches Fe–O"}, {"frequency_cm-1": 375, "symmetry": "Tu", "relative_intensity": 45, "raman_active": false, "kinetic_energy": "O 51%, Fe 26%, Ti 22%", "motion": "stretches Fe–O"}, {"frequency_cm-1": 411, "symmetry": "Tu", "relative_intensity": 9, "raman_active": false, "kinetic_energy": "O 42%, Ti 40%, Fe 17%", "motion": "stretches Fe–O"}, {"frequency_cm-1": 416, "symmetry": "Ag", "relative_intensity": null, "raman_active": true, "kinetic_energy": "O 100%"}, {"frequency_cm-1": 433, "symmetry": "Au", "relative_intensity": null, "raman_active": false, "kinetic_energy": "O 100%", "motion": "stretches Ti–O"}, {"frequency_cm-1": 460, "symmetry": "Eu", "relative_intensity": null, "raman_active": false, "kinetic_energy": "O 100%", "motion": "stretches Ti–O"}, {"frequency_cm-1": 469, "symmetry": "Tu", "relative_intensity": 0, "raman_active": false, "kinetic_energy": "O 57%, Ti 41%", "motion": "stretches Ti–O and Fe–O"}, {"frequency_cm-1": 480, "symmetry": "Ag", "relative_intensity": null, "raman_active": true, "kinetic_energy": "O 100%", "motion": "stretches Fe–O"}, {"frequency_cm-1": 498, "symmetry": "Tu", "relative_intensity": 13, "raman_active": false, "kinetic_energy": "Ti 52%, O 39%"}, {"frequency_cm-1": 527, "symmetry": "Tg", "relative_intensity": null, "raman_active": true, "kinetic_energy": "O 100%", "motion": "stretches Ti–O"}, {"frequency_cm-1": 531, "symmetry": "Tu", "relative_intensity": 18, "raman_active": false, "kinetic_energy": "O 94%", "motion": "stretches Ti–O"}, {"frequency_cm-1": 549, "symmetry": "Eg", "relative_intensity": null, "raman_active": true, "kinetic_energy": "O 100%", "motion": "stretches Fe–O"}, {"frequency_cm-1": 748, "symmetry": "Tg", "relative_intensity": null, "raman_active": true, "kinetic_energy": "O 100%", "motion": "stretches Ti–O"}]}}, "ground_state": {"method": "r²SCAN+U", "program": "dft", "energy_above_hull_meV_per_atom": 29, "magnetic_order": "ferromagnetic", "kind_of_order_is_decided_in_this_method": false}, "notes_on_the_results": {"notes": ["No line or strength counts as a value, since the structure is unstable.", "The Born charges, as means over directions and each element's atoms, are 2.52 for Ca, 2.33 for Fe, 6.66 for Ti and −3.01 for O. A line's dipole needn't follow from the mean Born charges, since their principal values run from 1.62 to 2.69 for Fe and from −4.96 to −1.82 for O.", "An imaginary frequency means that in r²SCAN+U the crystal would distort along that vibration. Moving the atoms along the vibration at 39i cm⁻¹ would lower the space group to Imm2 or R3, or further, depending on how its components are combined.", "The remaining notes are on the crystal's structure and ground state.", "The magnetic order is undecided, since the lowest states are too close to rank with confidence.", "The gap depends on the order: in r²SCAN+U and on the same k-points, another state, with opposed spins and no net moment, has a gap that is 0.12 eV wider."]}, "run_times": {"this_property": ["r²SCAN+U finite-difference Γ-point phonons with their ground state (20 atoms, 5×5×5 k-mesh, spin-polarised): 5.2 min on 16 vCPUs (AMD EPYC).", "r²SCAN+U single point with Berry-phase polarisation (20 atoms, 5×5×5 k-mesh, spin-polarised): 74 s on 4 vCPUs (AMD EPYC).", "r²SCAN+U single point with Berry-phase polarisation, 8 runs (20 atoms, 5×5×5 k-mesh, spin-polarised): 58 s to 2.7 min each on 16 vCPUs (AMD EPYC), summing to 14 min.", "HSE06 single point (20 atoms, 3×3×3 k-mesh, spin-polarised): 50 s on 16 vCPUs (AMD EPYC).", "HSE06 DFPT permittivity and Born charges with their ground state (20 atoms, 3×3×3 k-mesh, 6×6×6 k-mesh for the field's response in a reduced basis, 2×2×2 k-mesh for the exact exchange in that response, spin-polarised): 15 min on 32 vCPUs (AMD EPYC).", "Together these used 13 vCPU-hours."]}}